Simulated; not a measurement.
{"formula": "La2AgInS5", "space_group": "Cmc2_1", "property": "band gap", "method": {"name": "HSE06, without phonons or spin–orbit coupling, but for the values that name the coupling", "program": "dft", "known_error": "In our tests on 80 compounds of Cu or Ag, HSE06 missed the measured gap by 0.35 eV on average, and was usually too narrow."}, "structure": {"cell": {"a": 4.091, "b": 17.466, "c": 11.437}, "sites": [["Ag", "4a", 0, 0.2283, 0], ["La", "4a", 0, 0.1166, 0.2901], ["La", "4a", 0, 0.1264, 0.67], ["In", "4a", 0, 0.4131, 0.4665], ["S", "4a", 0, 0.0313, 0.0553], ["S", "4a", 0, 0.3, 0.3269], ["S", "4a", 0, 0.3071, 0.6462], ["S", "4a", 0, 0.3691, 0.9837], ["S", "4a", 0, 0.4872, 0.2716]], "relaxed_in": "r²SCAN", "starting_structure": "a calculated one from the Alexandria database"}, "values": {"band_gap_eV": 2.25, "gap_type": "direct", "valence_top_at": "Γ", "conduction_bottom_at": "Γ", "least_direct_gap_eV": 2.25, "band_gap_with_spin_orbit_eV": 2.25}, "ground_state": {"method": "r²SCAN", "program": "dft", "energy_above_hull_meV_per_atom": 34, "band_gap_eV": 1.71, "magnetic_order": "none"}, "notes_on_the_results": {"notes": ["Spin–orbit coupling doesn't change the gap in r²SCAN on this structure, and so is taken not to change HSE06's."]}, "run_times": {"this_property": ["HSE06 single point with band energies (18 atoms, 24 k-points, bands at 3 k-points): 61 s on 16 vCPUs (AMD EPYC).", "r²SCAN+SOC single point with band energies (18 atoms, 24 k-points, with a search for the band edges over many further k-points): 2.3 min on 16 vCPUs (AMD EPYC).", "Together these used 53 vCPU-minutes.", "Of these, the runs added for a study of the band edges with spin–orbit coupling (methods run: r²SCAN+SOC) used 37 vCPU-minutes.", "A calculation may also rest on runs that weren't added for it."]}}